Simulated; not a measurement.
{"formula": "Ti5MoPt4", "space_group": "P4/mmm", "property": "Bader charges", "method": {"name": "r²SCAN, with Bader's analysis of the density", "program": "our DFT code", "known_error": "In our tests on over 100 crystals, our DFT code's and VASP's mean charges of an element differed by 0.01 e in the median, and by about 0.3 e at most, in perchlorates, where our DFT code's match a calculation with all the electrons."}, "notes": ["Sites are numbered by element in the order of the structure's list, and are given only where an element's atoms differ by 0.05 e or more.", "A Bader charge is not an oxidation state: in a salt it's usually smaller, and in an alloy it also counts how the atoms share the space.", "Our own script averages the atoms' charges, and gives any maximum of the density on a bond between two like atoms of a non-metal or metalloid to those atoms.", "Electrons between the atoms, as in an electride, count as an atom's unless the density has a maximum there.", "The values leave out spin–orbit coupling."], "caution": "The crystal's structure or ground state is in some doubt; see the notes after the results.", "values": {"mean_charges_e": {"Ti": 1.42, "Mo": -0.94, "Pt": -1.55}, "charges_of_unlike_sites_e": {"Ti1": 1.52, "Ti2": 1.52, "Ti3": 1.28, "Pt1": -1.5, "Pt2": -1.59}, "mean_basin_volumes_Å3": {"Ti": 9.8, "Mo": 20.5, "Pt": 21.9}}, "structure": {"cell": {"a": 3.28, "c": 14.593}, "sites": [["Ti", "1a", 0, 0, 0], ["Ti", "2g", 0, 0, 0.1977], ["Ti", "2g", 0, 0, 0.4013], ["Mo", "1d", 0.5, 0.5, 0.5], ["Pt", "2h", 0.5, 0.5, 0.0973], ["Pt", "2h", 0.5, 0.5, 0.2929]], "relaxed_in": "r²SCAN", "starting_structure": "a calculated one from the Alexandria database"}, "ground_state": {"method": "r²SCAN", "program": "our DFT code", "energy_above_hull_meV_per_atom": 97, "magnetic_order": "antiferromagnetic"}, "notes_on_the_results": {"notes": ["The remaining notes are on the crystal's structure and ground state.", "DFT often gives a metal weak moments that the real one lacks, so this one's may not be real.", "In its magnetic order, a distortion strains the crystal by up to 0.2%, which is averaged out in the structure that is given."]}, "run_times": {"this_property": ["Our DFT code, r²SCAN single point with Bader charges (20 atoms, 288 k-points, spin-polarised): 82 s on 16 vCPUs (Intel Xeon)."]}}